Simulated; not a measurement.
{"material": "amorphous Ti₀.₉Ta₀.₁O₁.₇₆N₀.₂ on GaN", "family": "amorphous insulators on GaN and silicon carbide", "design": {"channel": "GaN", "host": "Ti", "guest": "Ta", "share": 0.1, "nitrogen": 0.1}, "what": "one periodic stack of amorphous Ti₀.₉Ta₀.₁O₁.₇₆N₀.₂ and GaN(0001), with two interfaces", "formula": "Ga120Ta4Ti33H18N128O73", "method": "Quenched from the melt with the learned potential PET-MAD, and partly relaxed in r²SCAN with the channel's inner planes held. The barriers use this stack's line-up, HSE06 edges for the channel, and dielectric-dependent PBE0 edges for the vibrating glass. The channel is two mirrored halves, whose backs are capped with hydrogen and face each other across a gap.", "check_against_measurements": {"summary": "Barriers for holes were compared with 18 photoemission values from three groups, mostly of simple oxides on GaN. A change of insulator within one group's values was 0.63 eV off, against 1.03 eV for predicting no change, but among the metal oxides alone it was hardly better than predicting no change. Barriers for electrons failed the same check (1.6 eV off, no better than no change), and oxynitrides, the interface's own dipole and the other properties are unchecked.", "properties": {"barrier for holes": {"bar": "missed, with an error in a change of 0.63 eV, where 0.5 was allowed and predicting no change gives 1.03", "least_change_taken_as_resolved": "0.65 eV"}}, "failed": {"barrier for electrons": "an error in a change of 1.63 eV, against a bar of 0.50 and 1.60 for predicting no change"}}, "known_limit": "Against 12 measured cases on GaN and SiC, ten of this method's conduction edges were within about 0.8 eV, as often high as low. MgO's was about 3 eV too low, and that of an oxide of Al and Ti 1.5 eV too high. So a change in the barrier for electrons between insulators was no better than predicting none.", "caveats": ["By our own rule, a cell is partly crystallised if its cations' strongest Bragg peak is over half a perfect crystal's. Glassy ones have 0.15 to 0.4 of it, and some lie between.", "The hybrid's gaps of these glasses can miss those of real films by about 2 eV either way. Silica's is 9.9 eV against a measured 8.9 (Afanas'ev and Stesmans, 2000), and MgO's barriers on GaN are 2.3 eV for holes and 0.1 for electrons, against a measured 1.2 and 2.8 (Supardan and colleagues, 2019)."], "against_photoemission": "This very pair wasn't compared. In the check's TiO₂ on GaN, the insulator's conduction edge over the channel's valence edge is 0.53 eV above one group's measured value, and the barrier for holes is 0.34 eV above one group's measured value. Nitrogen moves the valence edge, and this design may miss by another amount.", "quench_ps": 14.1, "partly_crystallised": false, "strongest_bragg_peak_of_the_cations": 0.302, "barriers_ev": {"electrons": 0.647, "holes": 0.217}, "r2scan_gap_at_one_k_point_ev": 2.201, "largest_force_left_ev_angstrom": 0.057, "structure_from_learned_potential": {"lattice_angstrom": [[9.567, 5.524, 0.0], [-9.567, 5.524, 0.0], [0.0, 0.0, 46.102]], "sites_fractional": [["Ga", 0.9997, 0.4999, 0.6082], ["Ga", 0.1623, 0.8301, 0.6074], ["Ga", 0.9977, 0.0017, 0.6068], ["Ga", 0.1662, 0.3343, 0.6078], ["Ga", 0.3308, 0.6647, 0.6075], ["Ga", 0.3308, 0.1692, 0.6069], ["Ga", 0.5036, 0.5035, 0.6089], ["Ga", 0.6675, 0.8347, 0.609], ["Ga", 0.4907, 0.001, 0.6135], ["Ga", 0.6641, 0.332, 0.6103], ["Ga", 0.8311, 0.6649, 0.6091], ["Ga", 0.8309, 0.1674, 0.6067], ["N", 0.1645, 0.6652, 0.5936], ["N", 0.3284, 0.9995, 0.595], ["N", 0.1648, 0.1681, 0.5935], ["N", 0.3351, 0.499, 0.5945], ["N", 0.4985, 0.8371, 0.5972], ["N", 0.5014, 0.3347, 0.5949], ["N", 0.6695, 0.6712, 0.5943], ["N", 0.8312, 0.0017, 0.5938], ["N", 0.6598, 0.1633, 0.5962], ["N", 0.83, 0.497, 0.5951], ["N", 0.9963, 0.8327, 0.595], ["N", 0.9989, 0.3332, 0.5942], ["Ga", 0.1663, 0.6663, 0.5518], ["Ga", 0.3334, 0.9998, 0.5525], ["Ga", 0.1666, 0.167, 0.5516], ["Ga", 0.334, 0.4997, 0.5522], ["Ga", 0.5003, 0.8349, 0.5535], ["Ga", 0.5009, 0.334, 0.5524], ["Ga", 0.6674, 0.6676, 0.5523], ["Ga", 0.8328, 1.0, 0.5518], ["Ga", 0.6646, 0.1659, 0.5531], ["Ga", 0.8325, 0.4992, 0.5526], ["Ga", 0.9993, 0.8329, 0.5523], ["Ga", 0.0001, 0.3334, 0.5519], ["N", 0.0, 0.5, 0.5384], ["N", 0.1667, 0.8333, 0.5384], ["N", 0.0, 0.0, 0.5384], ["N", 0.1667, 0.3333, 0.5384], ["N", 0.3333, 0.6667, 0.5384], ["N", 0.3333, 0.1667, 0.5384], ["N", 0.5, 0.5, 0.5384], ["N", 0.6667, 0.8333, 0.5384], ["N", 0.5, 0.0, 0.5384], ["N", 0.6667, 0.3333, 0.5384], ["N", 0.8333, 0.6667, 0.5384], ["N", 0.8333, 0.1667, 0.5384], ["Ga", 0.0, 0.5, 0.4959], ["Ga", 0.1667, 0.8333, 0.4959], ["Ga", 0.0, 0.0, 0.4959], ["Ga", 0.1667, 0.3333, 0.4959], ["Ga", 0.3333, 0.6667, 0.4959], ["Ga", 0.3333, 0.1667, 0.4959], ["Ga", 0.5, 0.5, 0.4959], ["Ga", 0.6667, 0.8333, 0.4959], ["Ga", 0.5, 0.0, 0.4959], ["Ga", 0.6667, 0.3333, 0.4959], ["Ga", 0.8333, 0.6667, 0.4959], ["Ga", 0.8333, 0.1667, 0.4959], ["N", 0.1667, 0.6667, 0.482], ["N", 0.3333, 1.0, 0.482], ["N", 0.1667, 0.1667, 0.482], ["N", 0.3333, 0.5, 0.482], ["N", 0.5, 0.8333, 0.482], ["N", 0.5, 0.3333, 0.482], ["N", 0.6667, 0.6667, 0.482], ["N", 0.8333, 1.0, 0.482], ["N", 0.6667, 0.1667, 0.482], ["N", 0.8333, 0.5, 0.482], ["N", 0.0, 0.8333, 0.482], ["N", 1.0, 0.3333, 0.482], ["Ga", 0.1667, 0.6667, 0.4396], ["Ga", 0.3333, 1.0, 0.4396], ["Ga", 0.1667, 0.1667, 0.4396], ["Ga", 0.3333, 0.5, 0.4396], ["Ga", 0.5, 0.8333, 0.4396], ["Ga", 0.5, 0.3333, 0.4396], ["Ga", 0.6667, 0.6667, 0.4396], ["Ga", 0.8333, 1.0, 0.4396], ["Ga", 0.6667, 0.1667, 0.4396], ["Ga", 0.8333, 0.5, 0.4396], ["Ga", 0.0, 0.8333, 0.4396], ["Ga", 1.0, 0.3333, 0.4396], ["N", 0.0, 0.5, 0.4257], ["N", 0.1667, 0.8333, 0.4257], ["N", 0.0, 0.0, 0.4257], ["N", 0.1667, 0.3333, 0.4257], ["N", 0.3333, 0.6667, 0.4257], ["N", 0.3333, 0.1667, 0.4257], ["N", 0.5, 0.5, 0.4257], ["N", 0.6667, 0.8333, 0.4257], ["N", 0.5, 0.0, 0.4257], ["N", 0.6667, 0.3333, 0.4257], ["N", 0.8333, 0.6667, 0.4257], ["N", 0.8333, 0.1667, 0.4257], ["Ga", 0.0, 0.5, 0.3833], ["Ga", 0.1667, 0.8333, 0.3833], ["Ga", 0.0, 0.0, 0.3833], ["Ga", 0.1667, 0.3333, 0.3833], ["Ga", 0.3333, 0.6667, 0.3833], ["Ga", 0.3333, 0.1667, 0.3833], ["Ga", 0.5, 0.5, 0.3833], ["Ga", 0.6667, 0.8333, 0.3833], ["Ga", 0.5, 0.0, 0.3833], ["Ga", 0.6667, 0.3333, 0.3833], ["Ga", 0.8333, 0.6667, 0.3833], ["Ga", 0.8333, 0.1667, 0.3833], ["N", 0.1667, 0.6667, 0.3694], ["N", 0.3333, 1.0, 0.3694], ["N", 0.1667, 0.1667, 0.3694], ["N", 0.3333, 0.5, 0.3694], ["N", 0.5, 0.8333, 0.3694], ["N", 0.5, 0.3333, 0.3694], ["N", 0.6667, 0.6667, 0.3694], ["N", 0.8333, 1.0, 0.3694], ["N", 0.6667, 0.1667, 0.3694], ["N", 0.8333, 0.5, 0.3694], ["N", 0.0, 0.8333, 0.3694], ["N", 1.0, 0.3333, 0.3694], ["H", 0.3333, 1.0, 0.3472], ["H", 0.1667, 0.1667, 0.3472], ["H", 0.3333, 0.5, 0.3472], ["H", 0.5, 0.8333, 0.3472], ["H", 0.6667, 0.6667, 0.3472], ["H", 0.6667, 0.1667, 0.3472], ["H", 0.8333, 0.5, 0.3472], ["H", 0.0, 0.8333, 0.3472], ["H", 1.0, 0.3333, 0.3472], ["Ga", 0.9985, 0.4991, 0.0005], ["Ga", 0.1677, 0.8336, 0.9979], ["Ga", 0.9992, 0.0024, 0.0008], ["Ga", 0.1688, 0.3349, 0.0006], ["Ga", 0.3307, 0.6656, 0.9999], ["Ga", 0.3324, 0.1699, 0.0005], ["Ga", 0.4986, 0.5005, 0.9983], ["Ga", 0.668, 0.831, 0.0004], ["Ga", 0.4968, 0.0018, 0.9998], ["Ga", 0.6647, 0.3328, 0.0022], ["Ga", 0.8303, 0.6635, 0.9977], ["Ga", 0.8289, 0.1651, 0.0016], ["N", 0.1649, 0.6675, 0.0136], ["N", 0.3294, 0.0001, 0.0136], ["N", 0.1666, 0.1679, 0.0149], ["N", 0.3349, 0.5023, 0.0142], ["N", 0.4995, 0.8342, 0.0123], ["N", 0.4987, 0.3355, 0.0141], ["N", 0.6659, 0.6628, 0.0141], ["N", 0.8313, 0.9994, 0.0143], ["N", 0.6617, 0.1657, 0.0153], ["N", 0.8329, 0.5, 0.0138], ["N", 0.9986, 0.8316, 0.0116], ["N", 0.9994, 0.3328, 0.0134], ["Ga", 0.1667, 0.6673, 0.056], ["Ga", 0.3326, 0.9999, 0.056], ["Ga", 0.167, 0.167, 0.0566], ["Ga", 0.3343, 0.5004, 0.0562], ["Ga", 0.5001, 0.8336, 0.0557], ["Ga", 0.4995, 0.334, 0.0563], ["Ga", 0.6666, 0.6654, 0.056], ["Ga", 0.8331, 0.9996, 0.0565], ["Ga", 0.6656, 0.1663, 0.057], ["Ga", 0.8335, 0.5007, 0.0563], ["Ga", 0.9999, 0.8326, 0.0552], ["Ga", 0.0003, 0.3335, 0.0562], ["N", 0.0, 0.5, 0.0702], ["N", 0.1667, 0.8333, 0.0702], ["N", 0.0, 0.0, 0.0702], ["N", 0.1667, 0.3333, 0.0702], ["N", 0.3333, 0.6667, 0.0702], ["N", 0.3333, 0.1667, 0.0702], ["N", 0.5, 0.5, 0.0702], ["N", 0.6667, 0.8333, 0.0702], ["N", 0.5, 0.0, 0.0702], ["N", 0.6667, 0.3333, 0.0702], ["N", 0.8333, 0.6667, 0.0702], ["N", 0.8333, 0.1667, 0.0702], ["Ga", 0.0, 0.5, 0.1127], ["Ga", 0.1667, 0.8333, 0.1127], ["Ga", 0.0, 0.0, 0.1127], ["Ga", 0.1667, 0.3333, 0.1127], ["Ga", 0.3333, 0.6667, 0.1127], ["Ga", 0.3333, 0.1667, 0.1127], ["Ga", 0.5, 0.5, 0.1127], ["Ga", 0.6667, 0.8333, 0.1127], ["Ga", 0.5, 0.0, 0.1127], ["Ga", 0.6667, 0.3333, 0.1127], ["Ga", 0.8333, 0.6667, 0.1127], ["Ga", 0.8333, 0.1667, 0.1127], ["N", 0.1667, 0.6667, 0.1266], ["N", 0.3333, 1.0, 0.1266], ["N", 0.1667, 0.1667, 0.1266], ["N", 0.3333, 0.5, 0.1266], ["N", 0.5, 0.8333, 0.1266], ["N", 0.5, 0.3333, 0.1266], ["N", 0.6667, 0.6667, 0.1266], ["N", 0.8333, 1.0, 0.1266], ["N", 0.6667, 0.1667, 0.1266], ["N", 0.8333, 0.5, 0.1266], ["N", 0.0, 0.8333, 0.1266], ["N", 1.0, 0.3333, 0.1266], ["Ga", 0.1667, 0.6667, 0.169], ["Ga", 0.3333, 1.0, 0.169], ["Ga", 0.1667, 0.1667, 0.169], ["Ga", 0.3333, 0.5, 0.169], ["Ga", 0.5, 0.8333, 0.169], ["Ga", 0.5, 0.3333, 0.169], ["Ga", 0.6667, 0.6667, 0.169], ["Ga", 0.8333, 1.0, 0.169], ["Ga", 0.6667, 0.1667, 0.169], ["Ga", 0.8333, 0.5, 0.169], ["Ga", 0.0, 0.8333, 0.169], ["Ga", 1.0, 0.3333, 0.169], ["N", 0.0, 0.5, 0.1829], ["N", 0.1667, 0.8333, 0.1829], ["N", 0.0, 0.0, 0.1829], ["N", 0.1667, 0.3333, 0.1829], ["N", 0.3333, 0.6667, 0.1829], ["N", 0.3333, 0.1667, 0.1829], ["N", 0.5, 0.5, 0.1829], ["N", 0.6667, 0.8333, 0.1829], ["N", 0.5, 0.0, 0.1829], ["N", 0.6667, 0.3333, 0.1829], ["N", 0.8333, 0.6667, 0.1829], ["N", 0.8333, 0.1667, 0.1829], ["Ga", 0.0, 0.5, 0.2253], ["Ga", 0.1667, 0.8333, 0.2253], ["Ga", 0.0, 0.0, 0.2253], ["Ga", 0.1667, 0.3333, 0.2253], ["Ga", 0.3333, 0.6667, 0.2253], ["Ga", 0.3333, 0.1667, 0.2253], ["Ga", 0.5, 0.5, 0.2253], ["Ga", 0.6667, 0.8333, 0.2253], ["Ga", 0.5, 0.0, 0.2253], ["Ga", 0.6667, 0.3333, 0.2253], ["Ga", 0.8333, 0.6667, 0.2253], ["Ga", 0.8333, 0.1667, 0.2253], ["N", 0.1667, 0.6667, 0.2392], ["N", 0.3333, 1.0, 0.2392], ["N", 0.1667, 0.1667, 0.2392], ["N", 0.3333, 0.5, 0.2392], ["N", 0.5, 0.8333, 0.2392], ["N", 0.5, 0.3333, 0.2392], ["N", 0.6667, 0.6667, 0.2392], ["N", 0.8333, 1.0, 0.2392], ["N", 0.6667, 0.1667, 0.2392], ["N", 0.8333, 0.5, 0.2392], ["N", 0.0, 0.8333, 0.2392], ["N", 1.0, 0.3333, 0.2392], ["H", 0.3333, 1.0, 0.2614], ["H", 0.1667, 0.1667, 0.2614], ["H", 0.3333, 0.5, 0.2614], ["H", 0.5, 0.8333, 0.2614], ["H", 0.6667, 0.6667, 0.2614], ["H", 0.6667, 0.1667, 0.2614], ["H", 0.8333, 0.5, 0.2614], ["H", 0.0, 0.8333, 0.2614], ["H", 1.0, 0.3333, 0.2614], ["N", 0.3449, 0.8776, 0.7144], ["Ti", 0.1624, 0.1726, 0.666], ["O", 0.5426, 0.1709, 0.7091], ["O", 0.187, 0.5259, 0.9134], ["O", 0.5403, 0.7981, 0.8603], ["O", 0.6713, 0.751, 0.7719], ["O", 0.1418, 0.7961, 0.6474], ["O", 0.16, 0.3283, 0.6488], ["O", 0.2767, 0.6109, 0.7579], ["O", 0.6581, 0.3168, 0.6522], ["O", 0.4966, 0.3712, 0.6927], ["O", 0.4142, 0.04, 0.8421], ["O", 0.3759, 0.5296, 0.7984], ["Ti", 0.5243, 0.3464, 0.9382], ["O", 0.1581, 0.254, 0.799], ["Ti", 0.6754, 0.6761, 0.9369], ["O", 0.6892, 0.0167, 0.6993], ["O", 0.9741, 0.0868, 0.6956], ["Ti", 0.3191, 0.6307, 0.8303], ["O", 0.7633, 0.2848, 0.7441], ["O", 0.9897, 0.6147, 0.9124], ["Ti", 0.1421, 0.6314, 0.9353], ["O", 0.0118, 0.0931, 0.7509], ["O", 0.7998, 0.3091, 0.9147], ["Ti", 0.3155, 0.6862, 0.7225], ["Ti", 0.6925, 0.6407, 0.7398], ["Ti", 0.6065, 0.9971, 0.7372], ["O", 0.5899, 0.2883, 0.7931], ["O", 0.1596, 0.6401, 0.6929], ["O", 0.2982, 0.1216, 0.8018], ["O", 0.7868, 0.9341, 0.8116], ["Ti", 0.6341, 0.8556, 0.8942], ["Ti", 0.6013, 0.2881, 0.7534], ["O", 0.0293, 0.3633, 0.755], ["Ta", 0.3222, 0.0085, 0.9325], ["O", 0.6594, 0.3345, 0.9608], ["O", 0.0109, 0.6166, 0.746], ["Ti", 0.8487, 0.9326, 0.7753], ["O", 0.8873, 0.7953, 0.7512], ["Ti", 0.2844, 0.8994, 0.6763], ["N", 0.4941, 0.0613, 0.7615], ["Ti", 0.2754, 0.9011, 0.8604], ["O", 0.5552, 0.5397, 0.6466], ["Ti", 0.8374, 0.4933, 0.931], ["O", 0.1921, 0.0539, 0.9168], ["O", 0.2289, 0.3271, 0.7493], ["Ti", 0.9311, 0.4279, 0.7333], ["Ti", 0.3518, 0.5278, 0.9348], ["O", 0.2587, 0.7457, 0.8446], ["Ti", 0.039, 0.7898, 0.7384], ["O", 0.983, 0.3241, 0.8669], ["Ti", 0.6593, 0.1509, 0.9385], ["O", 0.0379, 0.7915, 0.699], ["O", 0.0183, 0.045, 0.9622], ["Ti", 0.3896, 0.3888, 0.7219], ["O", 0.03, 0.9921, 0.7963], ["O", 0.3074, 0.8912, 0.9016], ["N", 0.4945, 0.4961, 0.9561], ["O", 0.4882, 0.5439, 0.744], ["Ta", 0.8125, 0.0216, 0.6719], ["O", 0.6881, 0.8018, 0.962], ["O", 0.498, 0.6777, 0.9171], ["O", 0.8262, 0.1718, 0.6486], ["Ti", 0.0557, 0.2411, 0.7254], ["Ti", 0.8588, 0.1895, 0.8913], ["O", 0.1833, 0.9686, 0.7506], ["Ti", 0.9912, 0.6502, 0.672], ["O", 0.2954, 0.357, 0.9109], ["O", 0.2955, 0.5104, 0.8597], ["O", 0.3914, 0.238, 0.7447], ["O", 0.765, 0.028, 0.8667], ["Ti", 0.6524, 0.9413, 0.8319], ["O", 0.2976, 0.6378, 0.9601], ["O", 0.1661, 0.2092, 0.8559], ["Ti", 0.4831, 0.191, 0.6736], ["O", 0.6321, 0.0771, 0.8156], ["Ti", 0.1507, 0.0766, 0.8268], ["O", 0.4817, 0.7881, 0.806], ["O", 0.6862, 0.4747, 0.7462], ["O", 0.6673, 0.482, 0.9159], ["O", 0.2132, 0.2715, 0.7003], ["Ti", 0.8586, 0.3485, 0.6714], ["Ta", 0.1605, 0.3432, 0.8783], ["O", 0.752, 0.7955, 0.9046], ["O", 0.0028, 0.0342, 0.6464], ["O", 0.3007, 0.6261, 0.6462], ["Ti", 0.1864, 0.4238, 0.7842], ["O", 0.3375, 0.1834, 0.9598], ["Ti", 0.1853, 0.5048, 0.6716], ["O", 0.1918, 0.3417, 0.9609], ["O", 0.9929, 0.5136, 0.9598], ["O", 0.4911, 0.1781, 0.9182], ["O", 0.1497, 0.5128, 0.8122], ["O", 0.7481, 0.0135, 0.7578], ["Ti", 0.6641, 0.5351, 0.6747], ["O", 0.7829, 0.159, 0.9635], ["O", 0.845, 0.6419, 0.6493], ["N", 0.9983, 0.4859, 0.6495], ["Ti", 0.1924, 0.1531, 0.7698], ["O", 0.1992, 0.8369, 0.957], ["N", 0.4433, 0.0151, 0.6535], ["Ti", 0.3583, 0.0376, 0.7316], ["O", 0.8127, 0.6359, 0.9572], ["O", 0.3175, 0.54, 0.7017], ["Ta", 0.1364, 0.1772, 0.9358], ["O", 0.4839, 0.0259, 0.9598], ["O", 0.1359, 0.9365, 0.8495], ["Ti", 0.4785, 0.6845, 0.7743], ["O", 0.323, 0.1989, 0.6467], ["N", 0.0114, 0.1918, 0.9091], ["O", 0.8476, 0.4886, 0.694], ["N", 0.7003, 0.6672, 0.7011], ["O", 0.2842, 0.0572, 0.6908], ["N", 0.9757, 0.3384, 0.7002], ["Ti", 0.4913, 0.1078, 0.8036], ["O", 0.5044, 0.8021, 0.7385], ["O", 0.6628, 0.0236, 0.914], ["O", 0.7094, 0.8676, 0.6482]]}, "structure_after_r2scan": {"lattice_angstrom": [[9.567, 5.524, 0.0], [-9.567, 5.524, 0.0], [0.0, 0.0, 46.102]], "sites_fractional": [["Ga", 0.0035, 0.5018, 0.6085], ["Ga", 0.1668, 0.8324, 0.608], ["Ga", 0.0002, 0.0029, 0.6068], ["Ga", 0.1697, 0.3366, 0.6075], ["Ga", 0.3348, 0.6664, 0.6073], ["Ga", 0.3335, 0.1696, 0.6077], ["Ga", 0.5073, 0.5046, 0.6093], ["Ga", 0.6706, 0.8361, 0.609], ["Ga", 0.4958, 0.0017, 0.6131], ["Ga", 0.6677, 0.333, 0.6108], ["Ga", 0.8348, 0.6662, 0.6094], ["Ga", 0.8342, 0.1689, 0.6071], ["N", 0.1681, 0.6672, 0.5938], ["N", 0.3322, 0.001, 0.5952], ["N", 0.168, 0.1697, 0.5936], ["N", 0.3389, 0.5005, 0.5945], ["N", 0.5023, 0.8379, 0.5965], ["N", 0.5039, 0.335, 0.5953], ["N", 0.673, 0.6724, 0.5945], ["N", 0.834, 0.0035, 0.5937], ["N", 0.6641, 0.1652, 0.5961], ["N", 0.8334, 0.4984, 0.5953], ["N", 0.0001, 0.8342, 0.5952], ["N", 0.0018, 0.3347, 0.5943], ["Ga", 0.1666, 0.6665, 0.552], ["Ga", 0.3337, 0.0001, 0.5528], ["Ga", 0.1671, 0.1673, 0.5518], ["Ga", 0.3346, 0.4999, 0.5522], ["Ga", 0.5008, 0.8352, 0.5533], ["Ga", 0.5011, 0.3339, 0.5528], ["Ga", 0.6679, 0.6677, 0.5525], ["Ga", 0.8331, 0.0003, 0.5519], ["Ga", 0.6651, 0.1662, 0.5532], ["Ga", 0.8328, 0.4993, 0.5528], ["Ga", 0.9997, 0.8329, 0.5525], ["Ga", 0.0003, 0.3337, 0.5521], ["N", 0.0, 0.5, 0.5384], ["N", 0.1667, 0.8333, 0.5384], ["N", 0.0, 0.0, 0.5384], ["N", 0.1667, 0.3333, 0.5384], ["N", 0.3333, 0.6667, 0.5384], ["N", 0.3333, 0.1667, 0.5384], ["N", 0.5, 0.5, 0.5384], ["N", 0.6667, 0.8333, 0.5384], ["N", 0.5, 0.0, 0.5384], ["N", 0.6667, 0.3333, 0.5384], ["N", 0.8333, 0.6667, 0.5384], ["N", 0.8333, 0.1667, 0.5384], ["Ga", 0.0, 0.5, 0.4959], ["Ga", 0.1667, 0.8333, 0.4959], ["Ga", 0.0, 0.0, 0.4959], ["Ga", 0.1667, 0.3333, 0.4959], ["Ga", 0.3333, 0.6667, 0.4959], ["Ga", 0.3333, 0.1667, 0.4959], ["Ga", 0.5, 0.5, 0.4959], ["Ga", 0.6667, 0.8333, 0.4959], ["Ga", 0.5, 0.0, 0.4959], ["Ga", 0.6667, 0.3333, 0.4959], ["Ga", 0.8333, 0.6667, 0.4959], ["Ga", 0.8333, 0.1667, 0.4959], ["N", 0.1667, 0.6667, 0.482], ["N", 0.3333, 1.0, 0.482], ["N", 0.1667, 0.1667, 0.482], ["N", 0.3333, 0.5, 0.482], ["N", 0.5, 0.8333, 0.482], ["N", 0.5, 0.3333, 0.482], ["N", 0.6667, 0.6667, 0.482], ["N", 0.8333, 1.0, 0.482], ["N", 0.6667, 0.1667, 0.482], ["N", 0.8333, 0.5, 0.482], ["N", 0.0, 0.8333, 0.482], ["N", 1.0, 0.3333, 0.482], ["Ga", 0.1667, 0.6667, 0.4396], ["Ga", 0.3333, 1.0, 0.4396], ["Ga", 0.1667, 0.1667, 0.4396], ["Ga", 0.3333, 0.5, 0.4396], ["Ga", 0.5, 0.8333, 0.4396], ["Ga", 0.5, 0.3333, 0.4396], ["Ga", 0.6667, 0.6667, 0.4396], ["Ga", 0.8333, 1.0, 0.4396], ["Ga", 0.6667, 0.1667, 0.4396], ["Ga", 0.8333, 0.5, 0.4396], ["Ga", 0.0, 0.8333, 0.4396], ["Ga", 1.0, 0.3333, 0.4396], ["N", 0.0, 0.5, 0.4257], ["N", 0.1667, 0.8333, 0.4257], ["N", 0.0, 0.0, 0.4257], ["N", 0.1667, 0.3333, 0.4257], ["N", 0.3333, 0.6667, 0.4257], ["N", 0.3333, 0.1667, 0.4257], ["N", 0.5, 0.5, 0.4257], ["N", 0.6667, 0.8333, 0.4257], ["N", 0.5, 0.0, 0.4257], ["N", 0.6667, 0.3333, 0.4257], ["N", 0.8333, 0.6667, 0.4257], ["N", 0.8333, 0.1667, 0.4257], ["Ga", 0.0, 0.5, 0.3833], ["Ga", 0.1667, 0.8333, 0.3833], ["Ga", 0.0, 0.0, 0.3833], ["Ga", 0.1667, 0.3333, 0.3833], ["Ga", 0.3333, 0.6667, 0.3833], ["Ga", 0.3333, 0.1667, 0.3833], ["Ga", 0.5, 0.5, 0.3833], ["Ga", 0.6667, 0.8333, 0.3833], ["Ga", 0.5, 0.0, 0.3833], ["Ga", 0.6667, 0.3333, 0.3833], ["Ga", 0.8333, 0.6667, 0.3833], ["Ga", 0.8333, 0.1667, 0.3833], ["N", 0.1667, 0.6667, 0.3694], ["N", 0.3333, 1.0, 0.3694], ["N", 0.1667, 0.1667, 0.3694], ["N", 0.3333, 0.5, 0.3694], ["N", 0.5, 0.8333, 0.3694], ["N", 0.5, 0.3333, 0.3694], ["N", 0.6667, 0.6667, 0.3694], ["N", 0.8333, 1.0, 0.3694], ["N", 0.6667, 0.1667, 0.3694], ["N", 0.8333, 0.5, 0.3694], ["N", 0.0, 0.8333, 0.3694], ["N", 1.0, 0.3333, 0.3694], ["H", 0.3333, 1.0, 0.3472], ["H", 0.1667, 0.1667, 0.3472], ["H", 0.3333, 0.5, 0.3472], ["H", 0.5, 0.8333, 0.3472], ["H", 0.6667, 0.6667, 0.3472], ["H", 0.6667, 0.1667, 0.3472], ["H", 0.8333, 0.5, 0.3472], ["H", 0.0, 0.8333, 0.3472], ["H", 1.0, 0.3333, 0.3472], ["Ga", 0.998, 0.4974, 0.0006], ["Ga", 0.1679, 0.8324, 0.9979], ["Ga", 0.9993, 0.0015, 0.0008], ["Ga", 0.1686, 0.3332, 0.0006], ["Ga", 0.3306, 0.664, 0.9999], ["Ga", 0.3323, 0.1682, 0.0004], ["Ga", 0.4988, 0.499, 0.9985], ["Ga", 0.6683, 0.8297, 0.0002], ["Ga", 0.4972, 0.0008, 0.9997], ["Ga", 0.665, 0.3316, 0.0018], ["Ga", 0.8304, 0.6622, 0.9979], ["Ga", 0.8285, 0.1636, 0.0013], ["N", 0.1648, 0.6661, 0.0135], ["N", 0.3297, 0.9988, 0.0136], ["N", 0.167, 0.1669, 0.015], ["N", 0.3346, 0.501, 0.0142], ["N", 0.4996, 0.833, 0.0122], ["N", 0.4992, 0.3338, 0.0141], ["N", 0.6663, 0.6619, 0.0142], ["N", 0.8314, 0.9982, 0.0143], ["N", 0.6619, 0.1648, 0.0152], ["N", 0.8329, 0.4987, 0.0139], ["N", 0.9991, 0.8307, 0.0117], ["N", 0.9992, 0.3313, 0.0134], ["Ga", 0.1666, 0.6672, 0.056], ["Ga", 0.3326, 0.9998, 0.0559], ["Ga", 0.1671, 0.167, 0.0566], ["Ga", 0.3342, 0.5003, 0.0562], ["Ga", 0.5002, 0.8335, 0.0556], ["Ga", 0.4996, 0.3339, 0.0562], ["Ga", 0.6666, 0.6653, 0.056], ["Ga", 0.833, 0.9996, 0.0564], ["Ga", 0.6656, 0.1663, 0.0568], ["Ga", 0.8333, 0.5005, 0.0562], ["Ga", 0.9999, 0.8324, 0.0552], ["Ga", 0.0002, 0.3332, 0.0561], ["N", 0.0, 0.5, 0.0702], ["N", 0.1667, 0.8333, 0.0702], ["N", 0.0, 0.0, 0.0702], ["N", 0.1667, 0.3333, 0.0702], ["N", 0.3333, 0.6667, 0.0702], ["N", 0.3333, 0.1667, 0.0702], ["N", 0.5, 0.5, 0.0702], ["N", 0.6667, 0.8333, 0.0702], ["N", 0.5, 0.0, 0.0702], ["N", 0.6667, 0.3333, 0.0702], ["N", 0.8333, 0.6667, 0.0702], ["N", 0.8333, 0.1667, 0.0702], ["Ga", 0.0, 0.5, 0.1127], ["Ga", 0.1667, 0.8333, 0.1127], ["Ga", 0.0, 0.0, 0.1127], ["Ga", 0.1667, 0.3333, 0.1127], ["Ga", 0.3333, 0.6667, 0.1127], ["Ga", 0.3333, 0.1667, 0.1127], ["Ga", 0.5, 0.5, 0.1127], ["Ga", 0.6667, 0.8333, 0.1127], ["Ga", 0.5, 0.0, 0.1127], ["Ga", 0.6667, 0.3333, 0.1127], ["Ga", 0.8333, 0.6667, 0.1127], ["Ga", 0.8333, 0.1667, 0.1127], ["N", 0.1667, 0.6667, 0.1266], ["N", 0.3333, 1.0, 0.1266], ["N", 0.1667, 0.1667, 0.1266], ["N", 0.3333, 0.5, 0.1266], ["N", 0.5, 0.8333, 0.1266], ["N", 0.5, 0.3333, 0.1266], ["N", 0.6667, 0.6667, 0.1266], ["N", 0.8333, 1.0, 0.1266], ["N", 0.6667, 0.1667, 0.1266], ["N", 0.8333, 0.5, 0.1266], ["N", 0.0, 0.8333, 0.1266], ["N", 1.0, 0.3333, 0.1266], ["Ga", 0.1667, 0.6667, 0.169], ["Ga", 0.3333, 1.0, 0.169], ["Ga", 0.1667, 0.1667, 0.169], ["Ga", 0.3333, 0.5, 0.169], ["Ga", 0.5, 0.8333, 0.169], ["Ga", 0.5, 0.3333, 0.169], ["Ga", 0.6667, 0.6667, 0.169], ["Ga", 0.8333, 1.0, 0.169], ["Ga", 0.6667, 0.1667, 0.169], ["Ga", 0.8333, 0.5, 0.169], ["Ga", 0.0, 0.8333, 0.169], ["Ga", 1.0, 0.3333, 0.169], ["N", 0.0, 0.5, 0.1829], ["N", 0.1667, 0.8333, 0.1829], ["N", 0.0, 0.0, 0.1829], ["N", 0.1667, 0.3333, 0.1829], ["N", 0.3333, 0.6667, 0.1829], ["N", 0.3333, 0.1667, 0.1829], ["N", 0.5, 0.5, 0.1829], ["N", 0.6667, 0.8333, 0.1829], ["N", 0.5, 0.0, 0.1829], ["N", 0.6667, 0.3333, 0.1829], ["N", 0.8333, 0.6667, 0.1829], ["N", 0.8333, 0.1667, 0.1829], ["Ga", 0.0, 0.5, 0.2253], ["Ga", 0.1667, 0.8333, 0.2253], ["Ga", 0.0, 0.0, 0.2253], ["Ga", 0.1667, 0.3333, 0.2253], ["Ga", 0.3333, 0.6667, 0.2253], ["Ga", 0.3333, 0.1667, 0.2253], ["Ga", 0.5, 0.5, 0.2253], ["Ga", 0.6667, 0.8333, 0.2253], ["Ga", 0.5, 0.0, 0.2253], ["Ga", 0.6667, 0.3333, 0.2253], ["Ga", 0.8333, 0.6667, 0.2253], ["Ga", 0.8333, 0.1667, 0.2253], ["N", 0.1667, 0.6667, 0.2392], ["N", 0.3333, 1.0, 0.2392], ["N", 0.1667, 0.1667, 0.2392], ["N", 0.3333, 0.5, 0.2392], ["N", 0.5, 0.8333, 0.2392], ["N", 0.5, 0.3333, 0.2392], ["N", 0.6667, 0.6667, 0.2392], ["N", 0.8333, 1.0, 0.2392], ["N", 0.6667, 0.1667, 0.2392], ["N", 0.8333, 0.5, 0.2392], ["N", 0.0, 0.8333, 0.2392], ["N", 1.0, 0.3333, 0.2392], ["H", 0.3333, 1.0, 0.2614], ["H", 0.1667, 0.1667, 0.2614], ["H", 0.3333, 0.5, 0.2614], ["H", 0.5, 0.8333, 0.2614], ["H", 0.6667, 0.6667, 0.2614], ["H", 0.6667, 0.1667, 0.2614], ["H", 0.8333, 0.5, 0.2614], ["H", 0.0, 0.8333, 0.2614], ["H", 1.0, 0.3333, 0.2614], ["N", 0.3764, 0.8811, 0.7147], ["Ti", 0.1668, 0.1822, 0.6654], ["O", 0.5644, 0.1736, 0.7097], ["O", 0.1849, 0.516, 0.9137], ["O", 0.5503, 0.7924, 0.8601], ["O", 0.6905, 0.7488, 0.7733], ["O", 0.1539, 0.8039, 0.6479], ["O", 0.1694, 0.336, 0.6485], ["O", 0.2989, 0.6121, 0.7591], ["O", 0.6693, 0.3211, 0.6522], ["O", 0.5119, 0.3675, 0.6927], ["O", 0.4371, 0.0369, 0.8419], ["O", 0.3955, 0.5306, 0.8], ["Ti", 0.5243, 0.3416, 0.9377], ["O", 0.1789, 0.2539, 0.7989], ["Ti", 0.6759, 0.6711, 0.9373], ["O", 0.7099, 0.0202, 0.7005], ["O", 0.9922, 0.0997, 0.6947], ["Ti", 0.338, 0.6304, 0.8312], ["O", 0.7831, 0.2823, 0.744], ["O", 0.9915, 0.61, 0.9129], ["Ti", 0.141, 0.6222, 0.9352], ["O", 0.0354, 0.0935, 0.7502], ["O", 0.8009, 0.3057, 0.9147], ["Ti", 0.341, 0.69, 0.7236], ["Ti", 0.7099, 0.64, 0.7403], ["Ti", 0.6289, 0.9968, 0.7383], ["O", 0.6135, 0.2899, 0.7929], ["O", 0.1857, 0.6596, 0.6921], ["O", 0.3194, 0.1259, 0.8021], ["O", 0.8057, 0.9318, 0.8127], ["Ti", 0.6373, 0.8499, 0.8945], ["Ti", 0.6236, 0.2888, 0.7533], ["O", 0.0488, 0.3607, 0.7556], ["Ta", 0.3217, 0.0028, 0.9326], ["O", 0.6604, 0.3314, 0.9606], ["O", 0.0362, 0.6188, 0.746], ["Ti", 0.8694, 0.9315, 0.7762], ["O", 0.904, 0.794, 0.7519], ["Ti", 0.3058, 0.8943, 0.6766], ["N", 0.5172, 0.0606, 0.7623], ["Ti", 0.2939, 0.9019, 0.8597], ["O", 0.5633, 0.5356, 0.6468], ["Ti", 0.8373, 0.4871, 0.9311], ["O", 0.1936, 0.0503, 0.9168], ["O", 0.2509, 0.3288, 0.7496], ["Ti", 0.9527, 0.4288, 0.7345], ["Ti", 0.3545, 0.5238, 0.9355], ["O", 0.2736, 0.7449, 0.844], ["Ti", 0.0572, 0.7906, 0.7394], ["O", 0.9898, 0.3203, 0.8668], ["Ti", 0.6593, 0.1457, 0.938], ["O", 0.048, 0.7939, 0.7004], ["O", 0.0204, 0.0422, 0.9622], ["Ti", 0.4093, 0.3886, 0.7227], ["O", 0.0513, 0.9929, 0.7963], ["O", 0.3161, 0.8921, 0.9014], ["N", 0.4962, 0.4939, 0.9564], ["O", 0.5062, 0.5417, 0.7455], ["Ta", 0.8255, 0.0253, 0.671], ["O", 0.6871, 0.7984, 0.9619], ["O", 0.4974, 0.674, 0.9172], ["O", 0.8368, 0.1777, 0.6491], ["Ti", 0.0774, 0.2434, 0.7257], ["Ti", 0.864, 0.1878, 0.8909], ["O", 0.2058, 0.9666, 0.7511], ["Ti", 0.0032, 0.6596, 0.6719], ["O", 0.2988, 0.3516, 0.9115], ["O", 0.308, 0.5113, 0.8613], ["O", 0.4119, 0.238, 0.7451], ["O", 0.773, 0.0228, 0.8676], ["Ti", 0.6689, 0.9388, 0.832], ["O", 0.2978, 0.633, 0.9602], ["O", 0.1779, 0.2115, 0.8561], ["Ti", 0.497, 0.1888, 0.6749], ["O", 0.6587, 0.0802, 0.8154], ["Ti", 0.1712, 0.0823, 0.8267], ["O", 0.5006, 0.7906, 0.8066], ["O", 0.7086, 0.4759, 0.7458], ["O", 0.6678, 0.4777, 0.9162], ["O", 0.2333, 0.2722, 0.7003], ["Ti", 0.8764, 0.3582, 0.6722], ["Ta", 0.1683, 0.3431, 0.8785], ["O", 0.7528, 0.7874, 0.9048], ["O", 0.0033, 0.0365, 0.6461], ["O", 0.3172, 0.6373, 0.6462], ["Ti", 0.2078, 0.4255, 0.7848], ["O", 0.3387, 0.1798, 0.96], ["Ti", 0.2007, 0.5194, 0.672], ["O", 0.1932, 0.3383, 0.9611], ["O", 0.9905, 0.5062, 0.9599], ["O", 0.4931, 0.1755, 0.9183], ["O", 0.1683, 0.511, 0.813], ["O", 0.7706, 0.0119, 0.7589], ["Ti", 0.6745, 0.5325, 0.6746], ["O", 0.7822, 0.1535, 0.9633], ["O", 0.8563, 0.6476, 0.6495], ["N", 0.0132, 0.4954, 0.6498], ["Ti", 0.2157, 0.154, 0.7698], ["O", 0.1991, 0.8343, 0.9572], ["N", 0.461, 0.0148, 0.6537], ["Ti", 0.38, 0.035, 0.7318], ["O", 0.8117, 0.6319, 0.9577], ["O", 0.3308, 0.5421, 0.702], ["Ta", 0.1389, 0.1741, 0.9359], ["O", 0.4845, 0.0227, 0.9598], ["O", 0.1589, 0.9431, 0.8493], ["Ti", 0.4997, 0.6853, 0.7756], ["O", 0.3215, 0.1895, 0.6475], ["N", 0.0143, 0.1898, 0.9093], ["O", 0.8619, 0.4942, 0.6938], ["N", 0.711, 0.6637, 0.7015], ["O", 0.3098, 0.0515, 0.6923], ["N", 0.0002, 0.3524, 0.7005], ["Ti", 0.5176, 0.11, 0.8036], ["O", 0.5279, 0.8, 0.7395], ["O", 0.6604, 0.0178, 0.9137], ["O", 0.7125, 0.8721, 0.648]]}, "definitions": "The barrier for holes is the channel's valence edge less the insulator's, and that for electrons is the insulator's conduction edge less the channel's. By our own rule, the glass's valence edge passes over one filled level for every 20 anions, which in oxides usually puts it 0.2 to 0.7 eV under the highest, and with nitrogen can put it further. Its conduction edge passes over up to as many empty levels that are spread over fewer than ten atoms.", "run_times": ["r²SCAN and HSE06 on the channel's crystal (4 atoms): 11 s on 16 vCPUs (Intel Xeon).", "melt, quench and vibrations of the glass with PET-MAD, 6 runs (106 atoms): 1,967 to 2,781 s each on 4 vCPUs (AMD EPYC).", "r²SCAN relaxation of the glass in the DFT code, 6 runs (106 atoms): 292 to 1,946 s each on 16 vCPUs (AMD EPYC, Intel Xeon).", "levels of the glass in the DFT code, once with HSE06 and twice with dielectric-dependent PBE0, 6 runs (106 atoms): 282 to 633 s each on 16 vCPUs (AMD EPYC, Intel Xeon).", "melt and quench of the insulator on the channel with PET-MAD, 10 runs (286 atoms): 1,204 to 2,540 s each on 16 vCPUs (AMD EPYC, Intel Xeon).", "r²SCAN relaxation of the stack in the DFT code, 10 runs (376 atoms): 294 to 1,005 s each on 16 vCPUs (AMD EPYC, Intel Xeon)."]}